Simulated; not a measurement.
{"material": "amorphous Ti₀.₉P₀.₁O₂.₀₅ on InP", "family": "amorphous insulators on silicon, germanium and other cubic channels", "design": {"channel": "InP", "host": "Ti", "guest": "P", "share": 0.1, "nitrogen": 0}, "what": "one cell of amorphous Ti₀.₉P₀.₁O₂.₀₅", "formula": "Ti31O72P4", "method": "Quenched from the melt with the learned potential PET-MAD, which also gave the vibrations, and relaxed with its cell in r²SCAN (our DFT code). The gap with vibrations is from one snapshot, so its difference from the gap at rest is noisy. A gap is at Γ. It passes over one filled level for every 20 anions, and up to as many empty ones that are spread over fewer than ten atoms. Our DFT code is version 0.2.0, and VASP is version 6.6.1, in our patched build r10. PET-MAD gives forces in two ways, as the gradient of its energy and by a quicker direct prediction, which needn't agree with it. This cell was quenched with the gradient, and the glasses in the method's own check against measurements with the direct forces. The optical permittivity is from r²SCAN in VASP.", "check_against_measurements": {"summary": "This method failed its check, against internal photoemission from one group on 12 channels and photoemission from seven groups on silicon. Between channels, a change in the insulator's conduction edge over the channel's valence edge was 0.68 eV off (root mean square), where 0.5 was allowed and predicting no change gives 0.70. A change of insulator was 0.69 eV off for electrons, against 0.64, and 0.87 for holes, against 0.92. Without silica, both were about twice as far off as predicting no change. Against internal photoemission, the conduction edges of insulators other than silica lay 0.5 eV too low on silicon, on average, and 0.5 eV too high on germanium. Barriers for holes were 0.7 eV too high on average, and Al₂O₃'s and HfO₂'s on silicon 0.9 to 2.3 eV too high. Nine of the alloy channels weren't compared, SiGe among them. The channel's gap, which the barrier for electrons subtracts, is unchecked, as are the density, the permittivity and the bonds.", "properties": {}}, "caveats": ["By our own rule, a cell is partly crystallised if its cations' strongest Bragg peak is over half a perfect crystal's. Glassy ones have 0.15 to 0.4 of it, and some lie between.", "The hybrid's gaps of these glasses can miss those of real films by about 2 eV either way. Silica's is 9.9 eV against a measured 8.9 (Afanas'ev and Stesmans, 2000)."], "quench_ps": 14.4, "partly_crystallised": false, "density_g_cm3": 2.672, "optical_permittivity_zz": 3.495, "gap_ev": {"r2scan": 3.666, "hse06": 4.898, "dielectric_dependent_pbe0": 6.029, "dielectric_dependent_pbe0_with_vibrations": 5.434}, "cations": {"P": {"anions_around": 4.0, "median_bond_angstrom": 1.536}, "Ti": {"anions_around": 4.968, "median_bond_angstrom": 1.88}}, "largest_force_left_ev_angstrom": 0.038, "structure_from_learned_potential": {"lattice_angstrom": [[12.001, 0.0, 0.0], [0.0, 12.001, 0.0], [0.0, 0.0, 12.001]], "sites_fractional": [["O", 0.1572, 0.6887, 0.8667], ["O", 0.0597, 0.6944, 0.3843], ["O", 0.5468, 0.5568, 0.3683], ["O", 0.8804, 0.2797, 0.4445], ["O", 0.5246, 0.7134, 0.7287], ["O", 0.841, 0.9672, 0.101], ["Ti", 0.0776, 0.8369, 0.8841], ["Ti", 0.3448, 0.8387, 0.3636], ["Ti", 0.3094, 0.3535, 0.1843], ["Ti", 0.1104, 0.6039, 0.0415], ["Ti", 0.0808, 0.2305, 0.9011], ["Ti", 0.7679, 0.027, 0.7551], ["Ti", 0.4255, 0.202, 0.0424], ["O", 0.8391, 0.3389, 0.6622], ["O", 0.3698, 0.7409, 0.4713], ["O", 0.9935, 0.9348, 0.97], ["Ti", 0.9437, 0.3888, 0.5349], ["O", 0.5293, 0.1353, 0.1365], ["O", 0.3833, 0.9587, 0.4339], ["Ti", 0.7198, 0.8686, 0.0077], ["O", 0.4071, 0.4035, 0.2893], ["O", 0.9162, 0.7554, 0.5564], ["Ti", 0.905, 0.4458, 0.9001], ["P", 0.1736, 0.6217, 0.7576], ["O", 0.6465, 0.6945, 0.5228], ["O", 0.0365, 0.3035, 0.609], ["O", 0.7802, 0.1741, 0.0237], ["O", 0.8879, 0.538, 0.5776], ["O", 0.0151, 0.1546, 0.0118], ["O", 0.5467, 0.2943, 0.6693], ["Ti", 0.9472, 0.202, 0.6976], ["Ti", 0.7059, 0.2676, 0.6669], ["O", 0.1756, 0.3949, 0.2497], ["Ti", 0.5374, 0.8648, 0.7902], ["O", 0.6439, 0.7702, 0.2839], ["O", 0.426, 0.374, 0.5197], ["O", 0.8227, 0.7653, 0.0485], ["O", 0.6254, 0.8139, 0.9034], ["Ti", 0.6927, 0.2623, 0.941], ["O", 0.8987, 0.1089, 0.8206], ["O", 0.2208, 0.9312, 0.9279], ["O", 0.4344, 0.1248, 0.5868], ["O", 0.3758, 0.3626, 0.0402], ["Ti", 0.4127, 0.4908, 0.4111], ["O", 0.2481, 0.5398, 0.0091], ["O", 0.2002, 0.3162, 0.9264], ["O", 0.8085, 0.6169, 0.372], ["O", 0.8992, 0.5471, 0.7994], ["P", 0.5701, 0.8622, 0.2356], ["O", 0.9728, 0.3181, 0.8386], ["O", 0.8362, 0.925, 0.6733], ["P", 0.0727, 0.8169, 0.3456], ["O", 0.6294, 0.4864, 0.6924], ["O", 0.7226, 0.161, 0.3096], ["Ti", 0.6431, 0.6366, 0.6655], ["O", 0.4468, 0.825, 0.2437], ["O", 0.9996, 0.8387, 0.2427], ["O", 0.4245, 0.9214, 0.8805], ["O", 0.2721, 0.5472, 0.3917], ["O", 0.7636, 0.3963, 0.9354], ["O", 0.6613, 0.2272, 0.5151], ["Ti", 0.9437, 0.8459, 0.094], ["O", 0.603, 0.884, 0.1156], ["O", 0.4952, 0.1915, 0.3722], ["O", 0.8035, 0.1409, 0.6322], ["O", 0.019, 0.4864, 0.4237], ["O", 0.5456, 0.2595, 0.9658], ["Ti", 0.3627, 0.9947, 0.5859], ["Ti", 0.8864, 0.0699, 0.9858], ["Ti", 0.9233, 0.9348, 0.5459], ["Ti", 0.4842, 0.4362, 0.676], ["O", 0.6206, 0.9741, 0.7358], ["O", 0.295, 0.0315, 0.758], ["Ti", 0.5014, 0.2369, 0.5182], ["Ti", 0.9278, 0.6291, 0.465], ["O", 0.76, 0.6957, 0.7245], ["Ti", 0.7895, 0.1613, 0.4446], ["O", 0.2032, 0.5031, 0.7895], ["Ti", 0.6612, 0.6523, 0.3832], ["O", 0.8379, 0.0115, 0.4534], ["O", 0.0405, 0.896, 0.439], ["O", 0.1153, 0.5983, 0.1917], ["Ti", 0.9143, 0.6749, 0.712], ["O", 0.3479, 0.1002, 0.9498], ["O", 0.4225, 0.8691, 0.6533], ["Ti", 0.1362, 0.0288, 0.6866], ["O", 0.1038, 0.8982, 0.743], ["O", 0.1029, 0.1591, 0.7685], ["O", 0.002, 0.5064, 0.0033], ["O", 0.2735, 0.6794, 0.6963], ["O", 0.449, 0.568, 0.5862], ["O", 0.4109, 0.4388, 0.8052], ["O", 0.0595, 0.753, 0.0339], ["Ti", 0.1375, 0.5214, 0.3215], ["O", 0.5853, 0.9671, 0.3062], ["O", 0.2167, 0.009, 0.5616], ["O", 0.3279, 0.2098, 0.1697], ["Ti", 0.3988, 0.7105, 0.62], ["Ti", 0.2947, 0.4335, 0.9128], ["P", 0.3187, 0.9946, 0.8803], ["O", 0.1967, 0.8355, 0.3146], ["O", 0.9559, 0.7688, 0.818], ["O", 0.0747, 0.6303, 0.6796], ["O", 0.769, 0.9753, 0.9054], ["O", 0.6963, 0.1956, 0.8011], ["O", 0.0006, 0.0618, 0.6103], ["Ti", 0.5808, 0.1202, 0.2738]]}, "structure_after_r2scan": {"lattice_angstrom": [[12.182, -0.277, -0.044], [-0.277, 12.031, 0.068], [-0.044, 0.068, 11.709]], "sites_fractional": [["O", 0.1595, 0.6872, 0.8704], ["O", 0.0605, 0.6974, 0.3874], ["O", 0.5478, 0.5544, 0.3753], ["O", 0.8763, 0.2801, 0.4397], ["O", 0.5187, 0.7239, 0.7251], ["O", 0.8431, 0.9577, 0.106], ["Ti", 0.0801, 0.8359, 0.8865], ["Ti", 0.3425, 0.8454, 0.3566], ["Ti", 0.3069, 0.3556, 0.1796], ["Ti", 0.1174, 0.6063, 0.0399], ["Ti", 0.078, 0.2301, 0.9069], ["Ti", 0.7719, 0.0199, 0.7508], ["Ti", 0.4258, 0.2054, 0.0454], ["O", 0.8392, 0.3342, 0.664], ["O", 0.3683, 0.7449, 0.464], ["O", 0.9935, 0.9311, 0.9686], ["Ti", 0.9424, 0.3894, 0.5308], ["O", 0.5203, 0.1257, 0.1384], ["O", 0.3814, 0.9651, 0.4308], ["Ti", 0.718, 0.8615, 0.0085], ["O", 0.4034, 0.4097, 0.2849], ["O", 0.9168, 0.75, 0.5551], ["Ti", 0.9094, 0.4407, 0.9034], ["P", 0.1719, 0.6207, 0.7584], ["O", 0.6497, 0.7038, 0.5231], ["O", 0.0346, 0.3065, 0.6068], ["O", 0.7775, 0.1602, 0.0274], ["O", 0.8888, 0.5336, 0.5752], ["O", 0.0116, 0.1517, 0.02], ["O", 0.5672, 0.3111, 0.6584], ["Ti", 0.9498, 0.1997, 0.6946], ["Ti", 0.7105, 0.2558, 0.6638], ["O", 0.1734, 0.3909, 0.2448], ["Ti", 0.5302, 0.871, 0.7914], ["O", 0.6365, 0.7693, 0.2819], ["O", 0.4273, 0.3722, 0.5197], ["O", 0.8181, 0.7584, 0.0434], ["O", 0.6149, 0.8132, 0.905], ["Ti", 0.6957, 0.2522, 0.9444], ["O", 0.8991, 0.1088, 0.821], ["O", 0.2238, 0.9274, 0.9304], ["O", 0.4406, 0.1286, 0.5949], ["O", 0.3813, 0.3639, 0.036], ["Ti", 0.41, 0.4909, 0.4139], ["O", 0.2525, 0.5382, 0.0127], ["O", 0.1944, 0.3186, 0.9423], ["O", 0.8054, 0.618, 0.3678], ["O", 0.8943, 0.5401, 0.7997], ["P", 0.5692, 0.8649, 0.2372], ["O", 0.9765, 0.3177, 0.8404], ["O", 0.8397, 0.9205, 0.6709], ["P", 0.0734, 0.8192, 0.346], ["O", 0.6172, 0.5107, 0.7054], ["O", 0.7209, 0.1606, 0.302], ["Ti", 0.6425, 0.655, 0.6729], ["O", 0.4456, 0.8293, 0.2382], ["O", 0.9971, 0.8368, 0.2434], ["O", 0.4258, 0.9358, 0.8839], ["O", 0.2698, 0.5419, 0.3984], ["O", 0.7723, 0.385, 0.9442], ["O", 0.6611, 0.2062, 0.5135], ["Ti", 0.9412, 0.8391, 0.0913], ["O", 0.6076, 0.8944, 0.1173], ["O", 0.4961, 0.1966, 0.3686], ["O", 0.8093, 0.1344, 0.627], ["O", 0.0161, 0.4855, 0.4175], ["O", 0.5517, 0.2596, 0.9717], ["Ti", 0.3591, 0.0008, 0.5856], ["Ti", 0.8845, 0.064, 0.9916], ["Ti", 0.9262, 0.936, 0.5417], ["Ti", 0.4837, 0.442, 0.6737], ["O", 0.6241, 0.9693, 0.728], ["O", 0.2937, 0.0358, 0.7579], ["Ti", 0.5064, 0.2391, 0.5175], ["Ti", 0.9269, 0.6281, 0.4593], ["O", 0.7664, 0.7003, 0.7329], ["Ti", 0.7897, 0.155, 0.4389], ["O", 0.2019, 0.5033, 0.7908], ["Ti", 0.6616, 0.6531, 0.3834], ["O", 0.8424, 0.0091, 0.4453], ["O", 0.0443, 0.8986, 0.4403], ["O", 0.1285, 0.6021, 0.1937], ["Ti", 0.9138, 0.67, 0.7098], ["O", 0.3417, 0.1059, 0.9528], ["O", 0.4129, 0.8739, 0.6538], ["Ti", 0.1374, 0.0356, 0.6843], ["O", 0.104, 0.9035, 0.7403], ["O", 0.1038, 0.1616, 0.7711], ["O", 0.0092, 0.5048, 0.0062], ["O", 0.2694, 0.6821, 0.694], ["O", 0.4378, 0.5702, 0.5848], ["O", 0.4053, 0.4311, 0.8003], ["O", 0.0584, 0.7507, 0.0358], ["Ti", 0.141, 0.5138, 0.3204], ["O", 0.586, 0.9648, 0.3164], ["O", 0.2179, 0.0253, 0.5562], ["O", 0.3284, 0.2131, 0.173], ["Ti", 0.3943, 0.7137, 0.6164], ["Ti", 0.2928, 0.4344, 0.9143], ["P", 0.3186, 0.9986, 0.8826], ["O", 0.1946, 0.8424, 0.3114], ["O", 0.9634, 0.7626, 0.8168], ["O", 0.0725, 0.6254, 0.6813], ["O", 0.7728, 0.9658, 0.9042], ["O", 0.6963, 0.1845, 0.8017], ["O", 0.0021, 0.0651, 0.6064], ["Ti", 0.5778, 0.1171, 0.2766]]}, "run_times": ["r²SCAN and HSE06 on the channel's crystal in our DFT code (8 atoms): 28 s on 16 vCPUs (AMD EPYC).", "melt and quench of the insulator on the channel with PET-MAD, 10 runs (234 atoms): 534 to 1,505 s each on 16 vCPUs (AMD EPYC, Intel Xeon).", "r²SCAN relaxation of the stack in our DFT code, 10 runs (234 atoms): 220 to 837 s each on 16 vCPUs (AMD EPYC, Intel Xeon).", "melt, quench and vibrations of the glass with PET-MAD, on its energy's gradient, 6 runs (107 atoms): 3,587 to 3,817 s each on 4 vCPUs (AMD EPYC).", "r²SCAN relaxation of the glass in our DFT code, 6 runs (107 atoms): 147 to 732 s each on 16 vCPUs (AMD EPYC, Intel Xeon).", "levels of the glass in our DFT code, once with HSE06 and twice with dielectric-dependent PBE0, 6 runs (107 atoms): 307 to 681 s each on 16 vCPUs (AMD EPYC, Intel Xeon)."]}